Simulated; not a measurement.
{"formula": "BaSrMgSi2O7", "space_group": "P2_1", "property": "point defect", "of": {"defect": "interstitial H"}, "method": {"name": "HSE06 supercell at one k-point, with the atoms held where r²SCAN left them after a search in PBEsol, and corrected for its size", "program": "VASP 6.6.1, with our DFT code for the band gap and the permittivities, and pydefect 0.10.1 for the correction", "known_error": "Hydrogen's levels were 0.09 eV from measured ones on average in eight semiconductors, though in wide gaps it came out deep where a shallow state is also seen."}, "notes": ["Charges from +1 to −1 were calculated, in a supercell of 48 atoms whose images lie 9.6 Å apart. There, at one mean-value k-point, away from Γ, VASP relaxed eleven defect structures with PBEsol, and then, with r²SCAN, the best at each charge that the defect held. A relaxation stops, often at its first step in the second functional, once it is predicted to gain under 4 meV more in the first or 8 meV in the second, and that gain is counted. One that runs out of steps may have up to 50 meV left. The size correction (after Kumagai and Oba) uses a static permittivity of 7.1 to 8.4 by axis.", "Only its likeliest places were calculated, so a lower one may have been missed. Only the nearest neighbours are listed, so longer bonds may be left out.", "The remaining notes are on the crystal's structure and ground state.", "The gap in r²SCAN is typically 20 to 30% too narrow, by our tests."], "caution": "Some of these results are doubtful; see the notes after them.", "structure": {"cell": {"a": 5.275, "b": 8.122, "c": 8.126, "beta": 90.91}, "sites": [["Ba", "2a", 0.0131, 0, 0.0881], ["Sr", "2a", 0.0042, 0.6662, 0.4162], ["Mg", "2a", 0.4979, 0.8335, 0.747], ["Si", "2a", 0.4446, 0.4708, 0.6016], ["Si", "2a", 0.4562, 0.1952, 0.8767], ["O", "2a", 0.2397, 0.6911, 0.1273], ["O", "2a", 0.2513, 0.9727, 0.4045], ["O", "2a", 0.2953, 0.4111, 0.4347], ["O", "2a", 0.3109, 0.0274, 0.8189], ["O", "2a", 0.3122, 0.642, 0.6613], ["O", "2a", 0.3357, 0.2551, 0.0503], ["O", "2a", 0.3492, 0.3333, 0.7404]], "relaxed_in": "r²SCAN", "starting_structure": "a calculated one from the Materials Project"}, "values": {"host_band_gap_eV": 6.3, "stable_charges": [1, -1], "transition_levels": [{"charges": "+1/-1", "above_valence_band_eV": 4.3, "below_conduction_band_eV": 2.0}]}, "ground_state": {"method": "r²SCAN", "program": "our DFT code", "energy_above_hull_meV_per_atom": 1, "magnetic_order": "none"}, "notes_on_the_results": {"notes": ["VASP then ran HSE06 on three of the defect's structures and on the perfect cell, with the atoms held. Those are the states that were stable in r²SCAN or might become so, and the hybrid hasn't tested any other charge. The valence-band top is the perfect cell's highest level, moved by r²SCAN's step from its k-point to the true top, and the gap of 6.3 eV is HSE06's by our DFT code.", "As the Fermi level rises through the gap, the defect's charge goes from +1 to −1. (+1/−1) lies 4.30 eV above the valence-band top and 2.00 eV below the conduction-band bottom. It takes more than one electron at once (negative U), and there the charge 0 lies 1.11 eV higher.", "Counting from the valence-band top, the study from r²SCAN's energies, in the same gap, has (+1/−1) at 4.20 eV.", "At a charge of +1, it has 1 O at 1.03 Å. At a charge of −1, it has 1 Si at 1.64 Å.", "HSE06 often makes so wide a gap too narrow, by a few tenths of an eV or, in the widest, by over 2 eV, so levels may lie further from one edge or both than is given, and one just inside the true gap may be missed."]}, "run_times": {"this_property": ["Our DFT code, r²SCAN single point (24 atoms, 24 k-points): 21 s on 4 vCPUs (Intel Xeon).", "Our DFT code, HSE06 single point (24 atoms, 16 k-points): 82 s on 16 vCPUs (Intel Xeon).", "Our DFT code, r²SCAN single point with band energies (24 atoms, 54 k-points, bands at 4 k-points): 32 s on 4 vCPUs (Intel Xeon).", "Our DFT code, r²SCAN DFPT Γ-point phonons, permittivity and Born charges with their ground state (24 atoms, 24 k-points, further k-points of its own for the field's response): 59 s on 16 vCPUs (AMD EPYC).", "pydefect, finite-size charge corrections, 13 runs: 1 to 4 s each on 4 vCPUs, summing to 28 s.", "Its runs, timed or not, include those on the perfect crystal, and the semilocal search for the defect's structures."]}}